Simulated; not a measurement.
{"formula": "U2ReSi3", "space_group": "P6_3/mmc", "property": "orbital make-up of the electronic states", "method": {"name": "r²SCAN, with Löwdin's projections of the states", "program": "our DFT code", "known_error": "In our tests on 61 crystals, our DFT code and VASP agreed within 0.05 eV on a centre and 1 point on a share nine times in ten, but another choice of orbitals often changes a share by 10 to 60% of itself, and typically moves a centre by 0.1 eV, or by 0.3 for an early metal's d and 0.7 for a metal's p."}, "notes": ["Our DFT code projects the states on free atoms' orbitals, made orthogonal by Löwdin's method, and our own script averages over energy, so counts and shares are approximate.", "A shell's centre is the mean energy of the middle 80% of its filled states, over all its element's atoms, and its marks are the means around their 10% and 90% points. Its count includes its share of the bonds, so a formally empty shell has one too.", "Energies are from the Fermi level, and states are counted down to −12 eV, or −17 for U 6d and Si 3p. A shell may have gaps between its marks, so its centre is a mean and needn't be a level. Weight in a distant band can pull a mark far out, and the centre too.", "In reality the 5f states of U are much changed by spin–orbit coupling and by correlation, which are left out, so their figures are only a rough guide.", "Densities of states are of both spins, and are converged to about 5%, except beside narrow peaks and in dips. Those at the Fermi level are averaged over about 0.1 eV, so beside a steep edge they take in its tail.", "The rest of the states lies in shells that aren't named, such as most elements' outer s, or in no orbital, as between the atoms. Most metals' empty p shells aren't projected on, so their neighbours' counts and shares take in part of that weight.", "The d shell of U is wide enough to take in part of the neighbours' states, so its weight in the filled states and at the Fermi level can be too high.", "These states are calculated without spin–orbit coupling, which would split Re 5d.", "The remaining notes are on the crystal's structure and ground state.", "A partly filled 5f shell has several states in r²SCAN, and a calculation can end in one that is up to 0.1 eV per atom above the lowest, with another gap and another ranking of the magnetic orders. In our tests, r²SCAN's volumes for metals with moments on uranium ran from 4% too small to 7% too large.", "DFT can miss strong correlation in the 5f bands of uranium, so the real states at the Fermi level may be quite different.", "r²SCAN can give a metal moments that are too large, or that the real one lacks, and can choose the wrong order."], "caution": "The crystal's structure or ground state is in some doubt; see the notes after the results.", "values": {"filled_shells": {"U 6d": {"electrons_per_atom": 2.9, "centre_eV": -3.61, "lower_mark_eV": -8.8, "upper_mark_eV": -0.8}, "U 5f": {"electrons_per_atom": 3.1, "centre_eV": -0.89, "lower_mark_eV": -2.9, "upper_mark_eV": -0.1}, "Re 5d": {"electrons_per_atom": 6.1, "centre_eV": -2.69, "lower_mark_eV": -5.9, "upper_mark_eV": -1.0}, "Si 3p": {"electrons_per_atom": 2.5, "centre_eV": -4.06, "lower_mark_eV": -8.4, "upper_mark_eV": -1.5}}, "states_at_the_fermi_level_per_eV_per_atom": 1.05, "mean_states_per_eV_per_atom_in_ranges_from_the_fermi_level": {"−1.5 to 0 eV": 0.91, "−0.3 to 0 eV": 1.05, "0 to 0.3 eV": 1.07, "0 to 1.5 eV": 1.57}, "shares_at_the_fermi_level_percent": {"U 5f": 74, "U 6d": 12, "Re 5d": 6, "Si 3p": 5, "the rest": 4}, "states_at_the_fermi_level_per_eV_per_atom_of_its_element": {"U 6d": 0.38, "U 5f": 2.33, "Re 5d": 0.37, "Si 3p": 0.1}}, "structure": {"cell": {"a": 5.366, "c": 8.05}, "sites": [["U", "4f", "1/3", "2/3", 0.0927], ["Re", "2a", 0, 0, 0], ["Si", "6h", 0.8315, 0.663, 0.25]], "relaxed_in": "r²SCAN", "starting_structure": "a calculated one from the Alexandria database"}, "ground_state": {"method": "r²SCAN", "program": "our DFT code", "energy_above_hull_meV_per_atom": 33, "magnetic_order": "ferromagnetic"}, "notes_on_the_results": {"notes": ["Within 1.5 eV of the Fermi level the density of states, per eV and atom and averaged over about 0.1 eV, is highest (2.62) at +1.35 eV. Within 1.5 eV of the Fermi level it is lowest (0.65) at −1.15 eV.", "The remaining notes are on the crystal's structure and ground state.", "The ground state's moments on uranium are the spins alone, without the orbital moments that spin–orbit coupling brings. The real moments on uranium, and their order, may be quite different, and in many such metals they vanish.", "Spin–orbit coupling takes the ground state's density of states at the Fermi level from 1.05 to 1.27 per eV per atom. So large a change may come from a sharp peak, and is then unreliable."]}, "run_times": {"this_property": ["Our DFT code, r²SCAN single point with density of states (12 atoms, 320 k-points, 1,568-point k-mesh for the density of states, spin-polarised): 42 s on 16 vCPUs (Intel Xeon)."]}}